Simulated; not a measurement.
{"formula": "Y3N2S", "space_group": "P6_3/mmc", "property": "Bader charges", "method": {"name": "r²SCAN, with Bader's analysis of the density", "program": "our DFT code", "known_error": "In our tests on over 100 crystals, our DFT code's and VASP's mean charges of an element differed by 0.01 e in the median, and by about 0.3 e at most, in perchlorates, where our DFT code's match a calculation with all the electrons."}, "notes": ["A Bader charge is not an oxidation state: in a salt it's usually smaller, and in an alloy it also counts how the atoms share the space.", "Our own script averages the atoms' charges, and gives any maximum of the density on a bond between two like atoms of a non-metal or metalloid to those atoms.", "Electrons between the atoms, as in an electride, count as an atom's unless the density has a maximum there."], "structure": {"cell": {"a": 3.56, "c": 18.309}, "sites": [["Y", "2a", 0, 0, 0], ["Y", "4f", "1/3", "2/3", 0.1462], ["N", "4f", "1/3", "2/3", 0.5796], ["S", "2b", 0, 0, 0.25]], "relaxed_in": "r²SCAN", "starting_structure": "a calculated one from the Open Quantum Materials Database"}, "values": {"mean_charges_e": {"Y": 1.84, "N": -2.03, "S": -1.47}, "mean_basin_volumes_Å3": {"Y": 13.9, "N": 16.9, "S": 25.1}}, "ground_state": {"method": "r²SCAN", "program": "our DFT code", "energy_above_hull_meV_per_atom": 8, "magnetic_order": "none"}, "notes_on_the_results": {"notes": ["The remaining notes are on the crystal's structure and ground state.", "The crystal lies 8 meV per atom above another structure of this formula, one from OQMD in space group P-3m1."]}, "run_times": {"this_property": ["Our DFT code, r²SCAN single point with Bader charges (12 atoms, 588 k-points): 19 s on 4 vCPUs (AMD EPYC)."]}}